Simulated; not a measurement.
{"material": "amorphous SiO₂/largely crystalline HfO₂ with an oxide layer of 50% Ca and 50% Sm", "family": "dipole layers between amorphous silica and largely crystalline hafnia", "design": {"dopant": "Sm", "codopant": "Ca", "share": 50}, "added_cations_1e14_per_cm2": {"Ca": 3.63, "Sm": 3.63}, "method": "Learned potentials made this structure. NEP89 quenched the two films, and PET-MAD relaxed them, and then, with every mass set to 25 u, melted the middle of the stack at 5000 K, held it at 3200 K for 4.5 ps, cooled it to 1400 K in 9 ps and then to 100 K, and relaxed it. r²SCAN in our DFT code at 500 eV (PAW, Γ point, dipole correction) then relaxed it for up to 12 steps, towards 0.12 eV/Å. Atoms tagged 0 stayed where the potentials put them, and those tagged 2 moved as one body. The undoped stacks' and crystalline oxides' values were calculated beforehand in our DFT code, with the same PAW files. A threshold shift is the vacuum step of a blank, which is the same stack with a layer of HfO₂, less this stack's. The learned potential is poor for open 4f shells, so it melted Y in place of Sm, and only the DFT relaxation tells the two apart. There Sm is trivalent, with its 4f electrons held in the core, so their levels are left out of the gap.", "check_against_measurements": "This method missed its check: for six elements, differences between mean shifts were 0.32 V off, where 0.25 was allowed and predicting no change gives 0.44. That supports a large change's direction, and not its size. The other quantities are unchecked. No measured shift was compared for Ca. No measured shift was compared for Sm.", "limits": "There is no silicon channel, gate metal or fixed charge, and the layer was put at the interface by hand. The potentials have no explicit long-range electrostatics. PET-MAD's energies favour large dipoles more than r²SCAN's do, so it probably exaggerates differences between layers. The slab's free faces can set its gap. The melt's height is fixed by an assumed volume for each oxide, which the added thickness mostly repeats.", "note": "This is one small glass. Its step scatters from glass to glass by 0.6 to 1.2 V, depending on the layer, so only the mean of many is a prediction. A state's shares are as our DFT code divides it among the atoms, and another division would give other shares.", "caution": "Some of these results are doubtful; see the notes after them.", "zero_of_the_shifts": "The blank only adds HfO₂ to HfO₂, which should shift nothing, yet its vacuum step lies 0.26 ± 0.05 V from that of the stack with no layer, for an unknown cause. So the zero of these shifts is unsure by about that much, and those from the blank were mostly more negative than the measured ones.", "threshold_shift_of_all_cells_V": {"mean": -0.645, "standard_error": 0.078, "cells": 128, "mean_from_the_stack_with_no_layer": -0.38}, "r2SCAN": {"vacuum_step_hafnia_less_silica_eV": -1.027, "slab_gap_eV": 3.955, "highest_filled_state_shares": {"O": 0.94, "Si": 0.01, "Hf": 0.03, "Ca": 0.01, "Sm": 0.01}, "lowest_empty_state_shares": {"O": 0.46, "Si": 0.0, "Hf": 0.53, "Ca": 0.01, "Sm": 0.0}, "threshold_shift_V": -0.239, "largest_force_left_eV_per_angstrom": 0.08, "dopants": {"Ca": {"effective_coordination_number": 5.49, "oxygen_bond_angstrom": 2.409, "share_of_its_oxygens_on_Si": 0.56, "share_of_its_oxygens_on_Hf": 0.63}, "Sm": {"effective_coordination_number": 6.07, "oxygen_bond_angstrom": 2.375, "share_of_its_oxygens_on_Si": 0.59, "share_of_its_oxygens_on_Hf": 0.59}}, "Si_O_Si_bridges": 39, "oxygens_on_one_Si": 19, "O_O_bonds": 0}, "structure_from_the_learned_potentials": {"cell_angstrom": [10.5, 10.5, 29.0], "elements": "O O Si O O O O O O Si Si O Si Si Si O O O Si O O O Si O O O Si Si O O Si O O O Si O Si O O Si O O O O O Si O Si O Si Si O O Si Si Si O O O O O Si O O O O Si Si O O O O Hf O O Hf Hf O O Hf O O O Hf O O O O O O O O O Hf O O O Hf Hf O O Hf O Hf O O Hf O Hf O Hf O O O Hf O Hf Hf O O O O O Hf Hf O Hf Hf Hf Hf O O O O O O Hf O O O O Hf O O O Ca O Sm O Ca O Sm Ca O Sm O O O O Ca O Sm", "tags": "011110111000001011111011111000010110111000100010011000110110111011010101211221211111222112112222112221111222212121111222221121121111112211222222111111111111111111", "positions_angstrom": [[4.499, 5.243, 8.066], [2.062, 2.479, 9.63], [5.623, 2.031, 11.044], [8.907, 3.913, 15.8], [3.227, 9.329, 12.414], [5.368, 9.921, 7.896], [8.296, 6.863, 15.188], [0.214, 8.375, 11.237], [9.028, 6.11, 10.97], [0.792, 3.009, 8.717], [7.914, 2.068, 6.442], [8.447, 5.785, 8.576], [2.76, 0.124, 5.702], [0.438, 2.083, 5.932], [7.796, 6.46, 9.923], [2.792, 8.955, 5.288], [2.85, 7.478, 10.596], [7.568, 0.294, 14.296], [9.792, 3.53, 17.124], [0.717, 8.263, 15.745], [4.492, 10.217, 14.635], [0.823, 3.657, 5.547], [3.719, 8.764, 11.009], [5.96, 0.945, 9.88], [7.528, 8.047, 10.229], [10.181, 6.9, 13.267], [1.08, 2.015, 10.855], [3.788, 9.513, 8.089], [1.086, 4.467, 7.998], [6.609, 2.054, 5.437], [2.963, 7.455, 6.119], [3.615, 5.036, 10.429], [4.731, 3.863, 5.812], [7.024, 2.054, 11.93], [5.002, 4.848, 9.621], [4.02, 1.155, 5.283], [2.694, 6.05, 11.266], [3.893, 7.257, 15.943], [5.194, 8.126, 11.415], [8.201, 5.135, 7.119], [9.337, 1.757, 5.689], [6.716, 5.608, 6.55], [0.666, 0.45, 10.784], [8.079, 3.522, 7.146], [2.84, 0.066, 7.321], [6.01, 0.874, 8.312], [5.552, 3.406, 10.11], [5.057, 2.26, 5.97], [9.622, 5.495, 6.348], [0.049, 9.9, 11.872], [7.845, 0.694, 12.696], [3.342, 8.028, 7.596], [1.396, 0.926, 5.242], [5.08, 5.308, 6.537], [1.224, 9.626, 16.515], [7.229, 6.418, 13.98], [7.493, 1.018, 7.633], [9.135, 1.754, 12.991], [4.362, 1.755, 11.952], [1.676, 6.366, 6.136], [1.561, 2.452, 12.316], [6.768, 8.597, 11.591], [10.285, 2.889, 10.053], [4.261, 6.503, 5.739], [3.603, 9.685, 9.698], [6.314, 5.777, 10.04], [0.707, 5.04, 6.486], [10.359, 6.845, 11.678], [0.707, 1.94, 7.514], [0.663, 10.281, 13.32], [5.08, 1.998, 7.583], [6.614, 10.125, 12.034], [9.045, 4.735, 22.219], [0.119, 9.893, 17.703], [8.696, 2.87, 18.106], [3.794, 2.148, 23.325], [7.294, 2.149, 23.327], [4.408, 3.371, 18.762], [5.543, 6.097, 23.7], [2.11, 6.824, 16.7], [2.916, 5.162, 17.505], [4.206, 7.267, 18.712], [1.167, 7.254, 18.591], [5.68, 7.43, 17.021], [0.29, 8.871, 21.943], [9.046, 3.292, 23.749], [3.793, 8.87, 21.94], [5.735, 6.181, 14.421], [2.579, 2.817, 14.646], [3.798, 6.149, 21.741], [8.921, 4.754, 20.104], [6.598, 5.612, 17.726], [7.288, 8.869, 21.942], [9.038, 9.983, 22.226], [7.292, 6.15, 21.741], [9.039, 0.849, 23.699], [2.01, 4.871, 20.116], [0.107, 8.942, 19.405], [5.541, 9.987, 22.23], [7.298, 3.62, 21.933], [2.043, 3.29, 23.743], [7.063, 9.998, 18.872], [3.427, 0.85, 18.626], [9.708, 5.464, 14.742], [9.347, 7.278, 19.65], [0.294, 6.151, 21.74], [5.546, 4.737, 22.218], [5.542, 0.852, 23.706], [0.29, 7.394, 23.329], [8.927, 10.098, 19.998], [3.792, 7.395, 23.329], [7.665, 0.038, 17.158], [9.038, 8.538, 23.754], [5.716, 5.109, 20.151], [0.207, 5.729, 19.507], [2.542, 9.012, 17.274], [7.416, 6.181, 19.567], [0.292, 2.147, 23.323], [2.041, 6.095, 23.696], [3.796, 3.619, 21.931], [2.042, 0.848, 23.696], [0.29, 0.9, 21.74], [7.264, 7.704, 12.892], [4.618, 1.694, 19.842], [7.288, 7.394, 23.33], [1.066, 5.771, 11.264], [1.988, 4.384, 13.692], [2.041, 9.982, 22.224], [6.137, 0.109, 15.753], [3.808, 5.308, 19.276], [8.05, 5.138, 13.423], [6.524, 1.671, 19.185], [1.946, 9.525, 20.097], [1.599, 0.416, 15.647], [3.799, 0.9, 21.742], [2.041, 8.538, 23.752], [3.664, 9.279, 18.913], [10.351, 4.954, 17.72], [7.289, 0.9, 21.743], [0.294, 3.62, 21.929], [5.539, 8.541, 23.758], [2.045, 4.734, 22.218], [9.042, 6.097, 23.698], [5.544, 3.294, 23.744], [5.287, 9.498, 17.595], [9.2, 8.831, 14.439], [5.3, 10.094, 20.115], [4.594, 8.077, 14.007], [6.952, 7.96, 18.764], [8.667, 2.102, 20.118], [0.509, 2.611, 16.65], [0.19, 1.843, 14.472], [8.755, 3.647, 11.914], [3.114, 5.864, 12.829], [6.563, 3.262, 17.507], [1.306, 5.575, 15.209], [5.471, 1.948, 16.298], [8.933, 9.956, 12.103], [0.042, 4.039, 13.536], [2.878, 2.452, 16.903], [6.303, 8.508, 15.496], [3.103, 0.795, 13.416]]}, "structure_after_r2SCAN": {"cell_angstrom": [10.5, 10.5, 29.0], "elements": "O O Si O O O O O O Si Si O Si Si Si O O O Si O O O Si O O O Si Si O O Si O O O Si O Si O O Si O O O O O Si O Si O Si Si O O Si Si Si O O O O O Si O O O O Si Si O O O O Hf O O Hf Hf O O Hf O O O Hf O O O O O O O O O Hf O O O Hf Hf O O Hf O Hf O O Hf O Hf O Hf O O O Hf O Hf Hf O O O O O Hf Hf O Hf Hf Hf Hf O O O O O O Hf O O O O Hf O O O Ca O Sm O Ca O Sm Ca O Sm O O O O Ca O Sm", "tags": "011110111000001011111011111000010110111000100010011000110110111011010101211221211111222112112222112221111222212121111222221121121111112211222222111111111111111111", "positions_angstrom": [[4.499, 5.243, 8.066], [1.993, 2.423, 9.665], [5.462, 1.975, 11.044], [8.923, 3.644, 15.617], [3.026, 9.252, 12.328], [5.368, 9.921, 7.896], [8.158, 6.802, 15.245], [0.105, 8.339, 11.267], [8.955, 6.042, 10.996], [0.792, 3.009, 8.717], [7.914, 2.068, 6.442], [8.447, 5.785, 8.576], [2.76, 0.124, 5.702], [0.438, 2.083, 5.932], [7.752, 6.402, 9.93], [2.792, 8.955, 5.288], [2.687, 7.46, 10.461], [7.423, 0.338, 14.304], [9.565, 3.499, 17.125], [0.45, 8.297, 15.686], [4.291, 10.091, 14.572], [0.823, 3.657, 5.547], [3.551, 8.74, 10.924], [5.935, 0.931, 9.88], [7.452, 7.971, 10.292], [9.94, 6.892, 13.292], [0.92, 2.005, 10.843], [3.788, 9.513, 8.089], [1.086, 4.467, 7.998], [6.609, 2.054, 5.437], [2.963, 7.455, 6.119], [3.55, 5.054, 10.419], [4.731, 3.863, 5.812], [6.81, 1.99, 11.994], [4.94, 4.815, 9.622], [4.02, 1.155, 5.283], [2.617, 6.075, 11.237], [3.635, 7.289, 15.882], [5.026, 8.078, 11.267], [8.201, 5.135, 7.119], [9.337, 1.757, 5.689], [6.716, 5.608, 6.55], [0.484, 0.44, 10.815], [8.079, 3.522, 7.146], [2.84, 0.066, 7.321], [6.01, 0.874, 8.312], [5.425, 3.362, 10.13], [5.057, 2.26, 5.97], [9.622, 5.495, 6.348], [-0.1, 9.865, 11.913], [7.69, 0.639, 12.683], [3.342, 8.028, 7.596], [1.396, 0.926, 5.242], [5.08, 5.308, 6.537], [0.96, 9.646, 16.477], [7.028, 6.316, 14.131], [7.493, 1.018, 7.633], [9.005, 1.696, 12.821], [4.161, 1.674, 11.878], [1.676, 6.366, 6.136], [1.382, 2.535, 12.27], [6.587, 8.489, 11.596], [10.204, 2.896, 9.986], [4.261, 6.503, 5.739], [3.516, 9.723, 9.668], [6.292, 5.685, 10.04], [0.707, 5.04, 6.486], [10.244, 6.819, 11.728], [0.707, 1.94, 7.514], [0.54, 10.273, 13.333], [5.08, 1.998, 7.583], [6.477, 10.014, 12.059], [8.68, 4.734, 22.141], [-0.178, 9.903, 17.631], [8.377, 2.93, 18.041], [3.428, 2.147, 23.246], [6.928, 2.148, 23.248], [4.04, 3.361, 18.705], [5.177, 6.096, 23.621], [1.869, 6.865, 16.641], [2.593, 5.182, 17.45], [3.898, 7.252, 18.649], [0.838, 7.27, 18.519], [5.448, 7.374, 16.898], [-0.076, 8.87, 21.865], [8.681, 3.291, 23.67], [3.428, 8.869, 21.862], [5.622, 6.094, 14.844], [2.242, 2.896, 14.636], [3.432, 6.148, 21.663], [8.586, 4.766, 20.021], [6.321, 5.604, 17.68], [6.922, 8.868, 21.863], [8.672, 9.982, 22.148], [6.926, 6.149, 21.663], [8.673, 0.848, 23.621], [1.633, 4.882, 20.038], [-0.219, 8.956, 19.334], [5.176, 9.986, 22.151], [6.932, 3.619, 21.855], [1.677, 3.289, 23.664], [6.708, 9.999, 18.797], [3.132, 0.827, 18.565], [9.58, 5.436, 14.784], [9.024, 7.29, 19.58], [-0.072, 6.15, 21.661], [5.18, 4.736, 22.14], [5.177, 0.851, 23.627], [-0.075, 7.393, 23.251], [8.579, 10.098, 19.917], [3.426, 7.394, 23.251], [7.358, 0.168, 17.142], [8.672, 8.537, 23.675], [5.361, 5.112, 20.075], [-0.146, 5.748, 19.389], [2.261, 8.998, 17.223], [7.081, 6.19, 19.504], [-0.074, 2.146, 23.245], [1.676, 6.094, 23.617], [3.43, 3.618, 21.853], [1.676, 0.847, 23.618], [-0.076, 0.899, 21.662], [6.848, 7.53, 12.948], [4.266, 1.696, 19.795], [6.923, 7.393, 23.252], [0.994, 5.751, 11.375], [1.778, 4.402, 13.547], [1.676, 9.981, 22.146], [5.883, 0.094, 15.694], [3.453, 5.313, 19.22], [7.804, 5.057, 13.508], [6.167, 1.673, 19.147], [1.62, 9.53, 20.018], [1.393, 0.455, 15.666], [3.434, 0.899, 21.664], [1.676, 8.537, 23.674], [3.376, 9.252, 18.854], [9.95, 5.058, 17.524], [6.924, 0.899, 21.664], [-0.072, 3.619, 21.851], [5.173, 8.54, 23.68], [1.68, 4.733, 22.14], [8.676, 6.096, 23.619], [5.179, 3.293, 23.666], [4.995, 9.499, 17.514], [8.919, 8.81, 14.5], [4.961, 10.086, 20.057], [4.423, 7.964, 13.876], [6.656, 7.961, 18.672], [8.346, 2.084, 20.018], [0.346, 2.584, 16.951], [-0.122, 1.921, 14.568], [8.527, 3.638, 11.911], [3.064, 5.935, 12.802], [6.19, 3.25, 17.419], [1.14, 5.611, 15.101], [5.073, 1.901, 16.143], [8.786, 9.835, 12.191], [-0.175, 4.11, 13.436], [2.617, 2.424, 16.872], [6.211, 8.523, 15.481], [2.828, 0.75, 13.432]]}, "notes_on_the_results": {"known_limit": "Where our DFT code holds a lanthanide's 4f shell in the core, it uses pslibrary's PAW files with an added f projector. That projector was set by agreement with VASP, so a repeat in VASP isn't wholly independent. "}, "run_times": ["melt and quench of 2 cells with the learned potential PET-MAD, 64 runs (162 atoms): 2,143 to 5,808 s each on 4 vCPUs (AMD EPYC, Intel Xeon).", "r²SCAN relaxation in our DFT code, 128 runs (162 atoms): 126 to 911 s each on 16 vCPUs (AMD EPYC, Intel Xeon).", "HSE06 single point in our DFT code, 4 runs (162 atoms): 661 to 1,191 s each on 16 vCPUs (AMD EPYC, Intel Xeon)."]}